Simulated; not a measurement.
{"material": "amorphous Si₂₃Ge₁₁Te₆₆", "nominal_atomic_percent": {"Ge": 11.0, "Si": 23.0, "Te": 66.0}, "how_its_cells_were_made": "A learned potential (a NEP) cooled 6 melts of about 100 atoms (starting temperature 1200 K) at 0.7 K/ps, under 0.3 GPa, and another, PET-MAD, annealed them. VASP, in r²SCAN+rVV10 without spin, then relaxed each glass's atoms and volume at 0 K. The melts were cooled under a load, which was chosen to bring six trial glasses near their measured densities. So fast a quench leaves more disorder than a real glass has, and the composition may really crystallise or unmix.", "cells": 6, "density": {"method": "The volume that VASP's r²SCAN+rVV10 gave after the learned potential's quench.", "known_error": "It was about 4% under the measured density in 32 chalcogenide glasses and films.", "g_per_cm3": 4.65}, "thermal_conductivity": {"method": "Calculated by the harmonic theory of Allen and Feldman, in r²SCAN+rVV10 without spin, by our plane-wave PAW DFT code. That relaxed each cell's atoms again at its volume, to 0.003 eV/Å, and found its force constants by perturbation theory, at 300 eV and Γ. They were interpolated to 4×4×4 wavevectors, with the long-ranged forces of the Born charges. Those forces are left out in cells 2, 3, 4 and 5, where the filled and empty levels at that k-point, which may be a defect's, lie within 0.5 eV, and the levels there are smeared by 0.05 eV. A mode's diffusivity sums its couplings to the others by the heat flux, and we gave that sum's delta function a Gaussian's standard deviation of 0.32 to 0.33 meV, which is four spacings of the lower half of the modes. The modes have Bose–Einstein statistics, and the structure is frozen at every temperature. Anharmonicity, the long free paths of sound waves, any electrons' heat and a film's interfaces are left out.", "known_error": "It usually reads low, and it failed its check on changes. For about 35 chalcogenide glasses and films at room temperature, it gave a median of about 0.75 of the measured value, and 0.6 to 1.15 for eight in ten. Most bulk selenides read about 0.7, as did Ge₂Sb₂Te₅, the best-measured film, while one laboratory's films and two Te-rich glasses mostly read high. It followed the changes among bulk Ge–Ga–Se glasses, but among like tellurides it did worse than assuming none. Other temperatures are unchecked, and many such glasses soften or crystallise below 600 K.", "numerical_tests": "In tests on about ten chalcogenide cells, another k-point moved the value at 300 K by up to 4%, and the recommended 500 eV by about 1% at most. Leaving out the Born charges' forces lowered it by 2 to 6%. VASP's force constants, with our own sum, gave 7% more in one cell. Twice the atoms moved GeSe₂'s by −1 ± 3%.", "cautions": ["Some of these results are doubtful; see the notes after them."], "at_300_k_w_per_m_k": 0.116, "its_standard_error_over_the_cells": 0.002, "by_cell_at_300_k_w_per_m_k": {"1": 0.115, "2": 0.113, "3": 0.115, "4": 0.122, "5": 0.11, "6": 0.122}, "thermal_diffusivity_at_300_k_mm2_per_s": 0.105, "by_temperature_w_per_m_k": {"100 K": 0.108, "150 K": 0.113, "200 K": 0.114, "250 K": 0.115, "300 K": 0.116, "400 K": 0.117, "500 K": 0.117, "600 K": 0.117}, "notes_on_the_results": {"cautions": ["In cell 5, some interpolated modes away from Γ are imaginary, and are left out."]}}, "minimum_thermal_conductivity": {"method": "Cahill and Pohl's formula, for comparison, with the speeds of sound from Voigt's averages of VASP's r²SCAN+rVV10 elastic constants. For those a learned potential proposed how the ions follow a strain.", "known_error": "It reads high. For about 35 chalcogenides, the value at 300 K was a median 1.3 times the measured one, and 1.1 to 2.1 for eight in ten. Such cells' Young's moduli average about 14% under the measured ones, so the speeds are probably a little low.", "longitudinal_and_transverse_speeds_km_per_s": [2.22, 1.22], "at_300_k_w_per_m_k": 0.24, "at_high_temperature_w_per_m_k": 0.24}, "thermodynamics": {"method": "Our harmonic sums over the same r²SCAN+rVV10 modes of our DFT code, at constant volume.", "known_error": "They weren't checked against measurements. They leave out anharmonicity, expansion, the glass transition and the configurational entropy.", "heat_capacity_j_per_g_k": {"100 K": 0.175, "150 K": 0.205, "200 K": 0.221, "250 K": 0.231, "300 K": 0.237, "400 K": 0.243, "500 K": 0.247, "600 K": 0.248}, "vibrational_entropy_at_300_k_j_per_k_and_mole_of_atoms": 43.0, "zero_point_energy_mev_per_atom": 27.9}, "vibrations": {"method": "Our sums over the same harmonic r²SCAN+rVV10 modes and Allen–Feldman diffusivities of our DFT code, with the cells pooled. A participation ratio is 1 where all atoms share a mode's energy equally.", "known_error": "They weren't checked against measurements. In four cells of various glasses, VASP's wavenumbers agreed within about 5 cm⁻¹ (root mean square). So small a cell describes the lowest band poorly, and overstates a localised mode's participation ratio.", "columns": ["per cent of the modes", "their mean diffusivity in mm²/s", "per cent of the conductivity at 300 K", "their mean participation ratio at Γ", "per cent of the infrared intensity at Γ, by the Born charges of cells 1 and 6"], "by_wavenumber_per_cm": {"0 to 50": [20.7, 0.269, 56.3, 0.37, 3.1], "50 to 100": [30.4, 0.12, 36.5, 0.38, 5.8], "100 to 150": [13.3, 0.028, 3.6, 0.17, 6.1], "150 to 200": [7.6, 0.007, 0.5, 0.06, 7.2], "200 to 250": [6.1, 0.008, 0.4, 0.04, 10.4], "250 to 300": [1.8, 0.001, 0.0, 0.03, 6.2], "300 to 350": [8.7, 0.017, 1.2, 0.06, 35.8], "350 to 400": [9.2, 0.019, 1.3, 0.06, 22.7], "400 to 450": [1.2, 0.001, 0.0, 0.03, 2.5], "450 to 500": [1.0, 0.001, 0.0, 0.02, 0.2], "500 to 550": [0.1, 0.0, 0.0, 0.02, 0.0]}}, "run_times": ["r²SCAN+rVV10 relaxation, perturbation theory with a field and Allen–Feldman sums in our DFT code, 2 runs (100 atoms): 2,698 to 3,000 s each on 16 vCPUs (AMD EPYC).", "r²SCAN+rVV10 relaxation, perturbation theory and Allen–Feldman sums in our DFT code, 4 runs (100 atoms): 1,920 to 2,749 s each on 16 vCPUs (AMD EPYC)."]}